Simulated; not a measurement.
{"formula": "YNi12B6", "space_group": "R-3m", "property": "dilute substitutional solute", "of": {"solute": "Sn"}, "method": {"name": "r²SCAN supercell, relaxed in a fixed cell and corrected for its strain", "program": "dft", "known_error": "In pure non-magnetic metals, plain r²SCAN missed 22 measured heats of solution by 0.13 eV on average and up to 0.5, 32 changes of volume by 0.6 Å³ and up to 3.8, with transition metals' the worst, and 18 bindings with a vacancy by 0.07 eV and up to 0.2, and all three heats at saturation were 0.3 to 0.7 eV too high; no compound was checked."}, "notes": ["One atom of Sn took the place of one of Ni or Y or B in a supercell of 76 atoms that repeats every 9.4 Å, and the atoms were relaxed in the fixed cell. Each of four unlike sites was calculated.", "An element's sites are numbered in the order in which the structure lists them."], "values": {"replaces": "Ni", "site": ["Ni", "18h", 0.0889, 0.9111, 0.365], "heat_of_solution_from_its_element_eV": 1.59, "chemical_potential_of_the_replaced_atom_for_that_heat_from_its_element_eV": -0.29, "heat_of_solution_at_saturation_eV": 1.74, "change_of_volume_Å3_per_solute_atom": 9.2}, "structure": {"cell": {"a": 9.417, "c": 7.316}, "sites": [["Y", "3a", 0, 0, 0], ["Ni", "18g", 0.3695, 0, 0.5], ["Ni", "18h", 0.0889, 0.9111, 0.365], ["B", "18h", 0.1451, 0.8549, 0.6199]], "relaxed_in": "r²SCAN", "starting_structure": "a calculated one from the Materials Project"}, "ground_state": {"method": "r²SCAN", "program": "dft", "energy_above_hull_meV_per_atom": 0, "magnetic_order": "none"}, "notes_on_the_results": {"notes": ["Its heat of solution on Ni2 is 1.59 eV, counted from grey Sn (space group Fd-3m). That is for the growth of the host that favours the solute most, with a chemical potential, counted from the element at 0 K, of −0.29 eV for Ni, in equilibrium with solid Ni₂B from the Materials Project and solid YNiB₄ from the Materials Project. The heat would be 1.78 eV on Y, 2.07 eV on B and 2.84 eV on Ni1, in the growth that favours each. So those differences needn't be site preferences. The Sn prefers the site of Ni2 to that of Y by 0.19 eV where the host is grown poorest in Ni, the site of Y to that of Ni2 by under 0.01 eV where it is poorest in Y, and the site of Ni2 to that of B by 0.20 eV where it is poorest in B. At saturation the heat on Ni2 is 1.74 eV, with chemical potentials, counted from the elements at 0 K, of −0.15 eV for Sn and −0.29 eV for Ni, in equilibrium with solid Ni₂B from the Materials Project, solid Ni₆Sn₅ from our own calculations and solid YNiB₄ from the Materials Project. That heat depends on how stable solid Ni₆Sn₅ really is, for which only a predicted structure was used. The higher the heat at saturation, the less dissolves. r²SCAN puts grey tin about 0.1 eV too low beside the metal, which raises a heat that is counted from it.", "With the Sn on Ni2, relaxing moves the nearest atoms: 3 B by 0.14 to 0.38 Å outwards; 4 Ni by 0.04 Å outwards on average. The Sn ends 0.22 Å off the site, and as nearest neighbours has 4 B at 2.44 to 2.85 Å and 9 Ni at 2.47 to 2.70 Å. By the cell's stress and the host's bulk modulus, each atom of Sn would swell the crystal by 9.2 Å³, or 93% of a mean atom's volume. For the fixed cell's strain, 0.05 eV has been taken off its energy there. For a large misfit, larger cells changed the heats by up to 0.2 eV in our three tests, and may change them by more. This state has no moments, and no run started with one on the solute.", "On Y the Sn would change the volume by +1.5 Å³, and has 18 Ni at 3.02 to 3.24 Å and 6 B at 3.13 Å. On B it would change the volume by +16.4 Å³, ends 0.55 Å off the site, and has 8 Ni at 2.36 to 2.53 Å. On Ni1 it would change the volume by +11.5 Å³, and has 4 B at 2.31 to 2.35 Å and 7 Ni at 2.44 to 2.59 Å.", "No site between the atoms was calculated. Each cell was relaxed again after the Sn had been pushed 0.3 Å off its place, so that no symmetry could hold it. That gained no more than 0.02 eV. A lower form may still have been missed. Zero-point motion and the entropy of vibrations are left out."]}, "run_times": {"this_property": ["Choice of a supercell: 1 s on 16 vCPUs (AMD EPYC).", "r²SCAN single point, 11 runs: from 10 s (19 atoms, 800 k-points) to 4.7 min (76 atoms, 200 k-points) on 16 vCPUs, summing to 20 min.", "r²SCAN relaxation in a fixed cell, 12 runs (76 atoms, 25 k-points): from 15 s to 2.0 min (both of those: 5 steps) on 16 vCPUs, summing to 15 min.", "Together these used 9.3 vCPU-hours.", "Its runs, timed or not, include those on the perfect crystal, but not any shared ones behind its elements' energies and its competing phases."]}}